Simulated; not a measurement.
{"material": "Er₃Si₅ on AlSb(110)", "family": "semiconductors under one contact", "design": {"semiconductor": "AlSb", "face": "(110)", "contact": "Er3Si5"}, "name": "Er₃Si₅ on AlSb(110)", "semiconductor": "AlSb", "semiconductor_face": "(110)", "contact": "Er3Si5", "contact_structure": "AlB₂ type with ordered vacancies", "contact_space_group": "P-62m", "spin": "none, so any magnetic order is left out", "terminating_element": null, "segregated_element": null, "method": "Periodic cells of alternating semiconductor and contact, each with two interfaces and its own orientation of the contact, which takes the strain. The learned potential PET-MAD chose each cell's endings and arrangement. Our DFT code then relaxed all but the semiconductor's middle in r²SCAN (PAW, 480 eV). A barrier joins r²SCAN's Fermi level to the bulk's HSE06 band edges through the electrostatic potential in that middle, with spin–orbit coupling in the valence edge. It and the interface energy are means of the cell's two interfaces. The interface energy is against the bulk semiconductor and the strained contact, whose strain energy is the learned potential's, at the chemical potentials given, which are in the middle of any range that is left free, and against the pure element for any added atoms. That with no reservoir has each cell at the potentials that favour it least, of those that the two crystals allow. A relaxation has settled once its forces are under 0.12 eV/Å and the next step promises under 0.03 eV, or once they are under 0.35 eV/Å and two steps have gained under 0.03 eV.", "check_against_measurements": {"summary": "The calculated electron barriers were compared with 84 published values, for cleanly laid metals and a few silicides on 16 semiconductors, and their difference between two semiconductors under one contact was 0.42 eV off (root mean square), or 0.38 eV without two partly finished cases. Diamond, SiC, GaN and ZnO were then set aside, as their barriers had been 0.6 to 1.2 eV off in separate checks of changing the contact, and on the other eleven it was 0.30 eV off, against 0.58 eV for predicting none, with barriers that were 0.16 eV too low on average, and nearly 0.4 eV on ZnS, ZnTe and CdTe. The difference between two contacts on one III–V crystal was worse than predicting none, and so was that between two nitrides or other such compounds on Si or Ge. On Ge, counting a later comparison, six of the seven contacts that were calculated under 0.35 eV measure 0.49 to 0.60. The ordered alloys, InAs, GaSb, AlSb, AlP, BP, BAs, BeTe, CdSe, the polar faces of CdS, compound contacts on any of these but Si and Ge, hole barriers, interface energies and the effect of changing the face are unchecked.", "properties": {"electron barrier": {"bar": "missed, with an error in a change of 0.42 eV, against a bar of 0.40 and 1.50 for predicting no change, once two partly finished cases are counted", "least_change_taken_as_resolved": "0.45 eV"}}, "failed": {"a barrier's change between two contacts on one III–V crystal": "an error in a change of 0.22 eV, against a bar of 0.40 and 0.17 for predicting no change", "a barrier's change between two nitrides or other such compounds on Si or Ge": "an error in a change of 0.36 eV, against a bar of 0.40 and 0.26 for predicting no change"}}, "known_limit": "Where our DFT code holds a lanthanide's 4f shell in the core, it uses pslibrary's PAW files with an added f projector. That projector was set by agreement with VASP, so a repeat in VASP isn't wholly independent.", "notes": ["the 4f electrons of Er are held in the core, as for a trivalent atom", "every interface is clean and at 0 K; the search lets the outer 3 to 4 Å of each crystal mix, which for a reactive metal can take up most or all of the contact, as that may be only 11 Å thick", "the search is short and can miss the lowest arrangement, and the barriers have no image lowering or band bending", "the k-mesh is shifted to leave out the zone's centre, so states at a band's very edge aren't sampled; a negative barrier means that the Fermi level lies in the band, and its size is rough", "VASP supplied the band edges' small steps from the k-mesh to the true extrema, and the spin–orbit shift", "the learned potential was given Y in place of Er"], "caution": "Some of these results are doubtful; see the notes after them.", "electron_barrier_eV": 0.88, "hole_barrier_eV": 0.69, "hse06_band_gap_eV": 1.57, "interface_energy_J_per_m2": -0.1, "interface_energy_with_no_reservoir_J_per_m2": 0.57, "values_are": "means over the cells", "cells_without_a_result": 0, "barrier_standard_error_eV": 0.13, "barrier_standard_error_is": "from the difference between a cell's two interfaces", "chemical_potentials_against_the_elements_eV": {"Al": -0.27, "Sb": -0.27, "Er": -0.93, "Si": -0.56}, "cells": [{"contact_face": "(10-10)", "contact_strains_percent": [6.1, -5.3], "area_angstrom2": 54.0, "formula": "Al23Er16Sb24Si18", "electron_barrier_eV": 0.82, "hole_barrier_eV": 0.75, "interface_energy_J_per_m2": -0.18, "rough_electron_barriers_at_the_semiconductors_upper_and_lower_faces_from_the_field_in_its_middle_eV": [1.05, 0.59], "k_mesh": [4, 4, 1], "largest_force_eV_per_angstrom": 0.068, "relaxation_settled": true, "thickest_mixed_layer_angstrom": 0.5, "contact_atoms": 34, "contact_atoms_over_3.6_angstrom_from_the_semiconductors": 20, "structure_from_the_learned_potential": {"lattice_angstrom": [[4.37, 6.18, 0.0], [-4.37, 6.18, 0.0], [-0.019, 0.019, 38.321]], "species": ["Er", "Er", "Si", "Si", "Si", "Si", "Er", "Er", "Al", "Er", "Sb", "Sb", "Sb", "Al", "Al", "Al", "Sb", "Al", "Sb", "Al", "Al", "Sb", "Sb", "Al", "Al", "Sb", "Sb", "Al", "Al", "Sb", "Sb", "Al", "Al", "Sb", "Sb", "Al", "Al", "Sb", "Sb", "Al", "Al", "Sb", "Sb", "Al", "Sb", "Sb", "Al", "Sb", "Al", "Al", "Sb", "Al", "Sb", "Sb", "Er", "Sb", "Al", "Er", "Er", "Si", "Si", "Si", "Si", "Er", "Er", "Er", "Er", "Si", "Si", "Si", "Si", "Er", "Er", "Si", "Si", "Si", "Si", "Si", "Si", "Er", "Er"], "cartesian_positions_angstrom": [[2.086, 7.652, -14.765], [-2.309, 7.698, -14.657], [-0.102, 11.95, -14.299], [-0.099, 5.832, -14.197], [-0.142, 3.425, -14.126], [-0.068, 9.568, -14.133], [2.128, 4.635, -12.55], [-2.28, 4.697, -12.526], [3.186, 7.771, -11.994], [0.145, 7.714, -11.778], [-2.889, 7.659, -11.574], [-0.042, 10.747, -10.04], [0.018, 4.911, -9.993], [-2.051, 3.058, -9.873], [2.084, 3.131, -9.594], [-0.018, 12.256, -7.717], [2.234, 7.733, -7.672], [0.018, 6.213, -7.638], [-2.23, 7.655, -7.555], [-2.185, 9.27, -5.463], [-2.185, 3.09, -5.463], [0.0, 10.816, -5.463], [0.0, 4.635, -5.463], [0.0, 0.0, -3.278], [0.0, 6.18, -3.278], [-2.185, 7.725, -3.278], [2.185, 7.725, -3.278], [-2.185, 9.27, -1.092], [-2.185, 3.09, -1.092], [0.0, 10.816, -1.092], [0.0, 4.635, -1.092], [0.0, 0.0, 1.092], [0.0, 6.18, 1.092], [-2.185, 7.725, 1.092], [2.185, 7.725, 1.092], [2.185, 3.09, 3.278], [-2.185, 3.09, 3.278], [0.0, 10.816, 3.278], [0.0, 4.635, 3.278], [0.0, 0.0, 5.463], [0.0, 6.18, 5.463], [-2.185, 7.725, 5.463], [2.185, 7.725, 5.463], [2.184, 3.149, 7.542], [0.023, 10.803, 7.639], [-0.014, 4.637, 7.662], [2.192, 9.207, 7.769], [-2.207, 7.663, 9.588], [4.241, 6.236, 9.768], [0.062, 6.216, 9.829], [2.163, 7.859, 10.137], [2.176, 3.318, 11.457], [-0.083, 11.0, 12.045], [-0.104, 4.656, 12.065], [-0.643, 1.578, 13.143], [-2.018, 7.694, 13.426], [0.497, 7.027, 13.773], [-2.366, 4.69, 14.31], [2.12, 4.535, 14.386], [-0.175, 3.358, 15.843], [-0.1, 9.658, 16.035], [-0.128, 5.733, 16.066], [-0.148, 12.045, 16.019], [2.011, 7.682, 16.426], [-2.281, 7.7, 16.464], [-2.334, 4.614, 18.011], [2.081, 4.602, 18.029], [-0.119, 8.804, 18.253], [-0.142, 2.64, 18.159], [-0.118, 6.45, 18.444], [-0.133, 0.316, 18.394], [2.071, 7.797, 20.036], [-2.329, 7.799, 20.046], [-0.119, 10.424, 20.073], [-0.13, 4.201, 20.027], [-0.129, 6.474, 21.694], [-0.122, 0.282, 21.65], [-0.128, 8.808, 21.889], [-0.13, 2.638, 21.904], [2.053, 4.598, 22.081], [-2.3, 4.615, 22.084]]}, "structure_relaxed_in_r2scan": {"lattice_angstrom": [[4.37, 6.18, 0.0], [-4.37, 6.18, 0.0], [-0.039, 0.033, 38.163]], "species": ["Er", "Er", "Si", "Si", "Si", "Si", "Er", "Er", "Al", "Er", "Sb", "Sb", "Sb", "Al", "Al", "Al", "Sb", "Al", "Sb", "Al", "Al", "Sb", "Sb", "Al", "Al", "Sb", "Sb", "Al", "Al", "Sb", "Sb", "Al", "Al", "Sb", "Sb", "Al", "Al", "Sb", "Sb", "Al", "Al", "Sb", "Sb", "Al", "Sb", "Sb", "Al", "Sb", "Al", "Al", "Sb", "Al", "Sb", "Sb", "Er", "Sb", "Al", "Er", "Er", "Si", "Si", "Si", "Si", "Er", "Er", "Er", "Er", "Si", "Si", "Si", "Si", "Er", "Er", "Si", "Si", "Si", "Si", "Si", "Si", "Er", "Er"], "cartesian_positions_angstrom": [[2.091, 7.63, -14.722], [-2.27, 7.686, -14.646], [-0.079, 11.945, -14.27], [-0.097, 5.8, -14.174], [-0.136, 3.391, -14.052], [-0.042, 9.566, -14.089], [2.141, 4.653, -12.558], [-2.275, 4.689, -12.525], [3.138, 7.725, -11.946], [0.157, 7.691, -11.776], [-2.874, 7.671, -11.615], [-0.037, 10.739, -10.069], [-0.001, 4.919, -10.009], [-2.072, 3.021, -9.879], [2.067, 3.149, -9.65], [-0.018, 12.251, -7.738], [2.237, 7.737, -7.647], [0.012, 6.226, -7.662], [-2.239, 7.69, -7.585], [-2.185, 9.27, -5.463], [-2.185, 3.09, -5.463], [0.0, 10.816, -5.463], [0.0, 4.635, -5.463], [0.0, 0.0, -3.278], [0.0, 6.18, -3.278], [-2.185, 7.725, -3.278], [2.185, 7.725, -3.278], [-2.185, 9.27, -1.092], [-2.185, 3.09, -1.092], [0.0, 10.816, -1.092], [0.0, 4.635, -1.092], [0.0, 0.0, 1.092], [0.0, 6.18, 1.092], [-2.185, 7.725, 1.092], [2.185, 7.725, 1.092], [2.185, 3.09, 3.278], [-2.185, 3.09, 3.278], [0.0, 10.816, 3.278], [0.0, 4.635, 3.278], [0.0, 0.0, 5.463], [0.0, 6.18, 5.463], [-2.185, 7.725, 5.463], [2.185, 7.725, 5.463], [2.183, 3.144, 7.557], [0.022, 10.809, 7.645], [-0.019, 4.645, 7.671], [2.191, 9.205, 7.779], [-2.201, 7.689, 9.628], [4.255, 6.23, 9.791], [0.068, 6.215, 9.861], [2.181, 7.855, 10.143], [2.184, 3.322, 11.532], [-0.086, 11.045, 12.103], [-0.103, 4.669, 12.116], [-0.62, 1.601, 13.214], [-2.004, 7.676, 13.449], [0.565, 7.065, 13.764], [-2.385, 4.675, 14.349], [2.114, 4.547, 14.42], [-0.187, 3.344, 15.828], [-0.105, 9.656, 16.015], [-0.127, 5.726, 16.071], [-0.159, 12.051, 16.011], [1.996, 7.679, 16.44], [-2.278, 7.691, 16.465], [-2.337, 4.603, 17.95], [2.081, 4.585, 17.956], [-0.122, 8.803, 18.21], [-0.137, 2.633, 18.107], [-0.116, 6.437, 18.441], [-0.143, 0.302, 18.387], [2.079, 7.828, 19.989], [-2.343, 7.841, 19.988], [-0.132, 10.425, 20.003], [-0.133, 4.158, 19.971], [-0.132, 6.474, 21.571], [-0.125, 0.276, 21.54], [-0.134, 8.818, 21.81], [-0.132, 2.639, 21.848], [2.046, 4.592, 22.031], [-2.3, 4.613, 22.043]]}}, {"contact_face": "(10-10)", "contact_strains_percent": [6.1, -5.3], "area_angstrom2": 54.0, "formula": "Al22Er18Sb24Si24", "electron_barrier_eV": 0.94, "hole_barrier_eV": 0.63, "interface_energy_J_per_m2": -0.01, "rough_electron_barriers_at_the_semiconductors_upper_and_lower_faces_from_the_field_in_its_middle_eV": [1.04, 0.85], "k_mesh": [4, 4, 1], "largest_force_eV_per_angstrom": 0.089, "relaxation_settled": true, "thickest_mixed_layer_angstrom": 0.0, "contact_atoms": 42, "contact_atoms_over_3.6_angstrom_from_the_semiconductors": 31, "structure_from_the_learned_potential": {"lattice_angstrom": [[4.37, 6.18, 0.0], [-4.37, 6.18, 0.0], [2.173, 3.006, 40.582]], "species": ["Si", "Er", "Er", "Si", "Si", "Si", "Er", "Er", "Al", "Sb", "Sb", "Sb", "Sb", "Al", "Al", "Al", "Al", "Sb", "Sb", "Al", "Al", "Sb", "Sb", "Al", "Al", "Sb", "Sb", "Al", "Al", "Sb", "Sb", "Al", "Al", "Sb", "Sb", "Al", "Al", "Sb", "Sb", "Al", "Al", "Sb", "Sb", "Sb", "Sb", "Al", "Al", "Al", "Al", "Sb", "Sb", "Sb", "Sb", "Al", "Er", "Er", "Si", "Si", "Si", "Si", "Er", "Er", "Er", "Er", "Si", "Si", "Si", "Si", "Er", "Er", "Si", "Si", "Si", "Si", "Si", "Si", "Er", "Er", "Er", "Er", "Si", "Si", "Si", "Si", "Er", "Er", "Si", "Si"], "cartesian_positions_angstrom": [[0.009, 5.837, -14.879], [-2.168, 7.739, -14.657], [2.185, 7.738, -14.658], [0.008, 12.019, -14.464], [0.007, 3.532, -14.475], [0.008, 9.685, -14.367], [2.105, 4.597, -12.67], [-2.09, 4.599, -12.671], [0.003, 0.734, -12.116], [-1.877, 7.647, -11.67], [1.883, 7.648, -11.674], [0.009, 4.625, -10.034], [0.01, 10.892, -10.002], [2.194, 3.094, -9.632], [-2.176, 3.093, -9.635], [0.005, 6.091, -7.744], [0.003, 12.331, -7.703], [-2.156, 7.655, -7.563], [2.167, 7.657, -7.564], [-2.185, 9.27, -5.463], [-2.185, 3.09, -5.463], [0.0, 10.816, -5.463], [0.0, 4.635, -5.463], [0.0, 0.0, -3.278], [0.0, 6.18, -3.278], [-2.185, 7.725, -3.278], [2.185, 7.725, -3.278], [-2.185, 9.27, -1.092], [-2.185, 3.09, -1.092], [0.0, 10.816, -1.092], [0.0, 4.635, -1.092], [0.0, 0.0, 1.092], [0.0, 6.18, 1.092], [-2.185, 7.725, 1.092], [2.185, 7.725, 1.092], [2.185, 3.09, 3.278], [-2.185, 3.09, 3.278], [0.0, 10.816, 3.278], [0.0, 4.635, 3.278], [0.0, 0.0, 5.463], [0.0, 6.18, 5.463], [-2.185, 7.725, 5.463], [2.185, 7.725, 5.463], [0.01, 4.567, 7.566], [-0.013, 10.747, 7.566], [2.181, 9.233, 7.71], [-2.188, 9.197, 7.736], [4.343, 6.216, 9.616], [0.018, 6.216, 9.616], [2.181, 7.823, 9.994], [-2.188, 7.742, 10.022], [0.288, 4.603, 11.7], [-0.306, 10.787, 11.704], [-2.194, 4.691, 12.505], [-0.016, 1.581, 12.599], [-0.002, 7.762, 12.6], [-2.192, 8.926, 14.319], [2.181, 9.0, 14.355], [-2.192, 6.578, 14.462], [2.177, 6.658, 14.446], [0.054, 4.735, 14.789], [-0.068, 10.915, 14.79], [-0.005, 7.816, 16.364], [-0.003, 1.634, 16.364], [-2.191, 3.647, 16.573], [2.179, 3.61, 16.553], [-2.185, 5.959, 16.853], [2.184, 5.961, 16.836], [-0.012, 10.767, 18.426], [0.003, 4.586, 18.427], [2.185, 8.288, 18.416], [-2.185, 8.267, 18.429], [-2.188, 5.914, 19.903], [2.182, 5.958, 19.965], [-2.189, 3.581, 20.38], [2.181, 3.62, 20.328], [0.006, 1.631, 20.422], [-0.014, 7.812, 20.422], [0.013, 10.9, 22.11], [-0.021, 4.719, 22.111], [-2.19, 6.732, 22.166], [2.181, 6.774, 22.265], [-2.184, 9.045, 22.635], [2.184, 9.122, 22.979], [0.054, 1.416, 24.186], [-0.061, 7.598, 24.187], [-2.187, 5.355, 24.093], [2.185, 5.191, 24.066]]}, "structure_relaxed_in_r2scan": {"lattice_angstrom": [[4.37, 6.18, 0.0], [-4.37, 6.18, 0.0], [2.176, 2.945, 40.371]], "species": ["Si", "Er", "Er", "Si", "Si", "Si", "Er", "Er", "Al", "Sb", "Sb", "Sb", "Sb", "Al", "Al", "Al", "Al", "Sb", "Sb", "Al", "Al", "Sb", "Sb", "Al", "Al", "Sb", "Sb", "Al", "Al", "Sb", "Sb", "Al", "Al", "Sb", "Sb", "Al", "Al", "Sb", "Sb", "Al", "Al", "Sb", "Sb", "Sb", "Sb", "Al", "Al", "Al", "Al", "Sb", "Sb", "Sb", "Sb", "Al", "Er", "Er", "Si", "Si", "Si", "Si", "Er", "Er", "Er", "Er", "Si", "Si", "Si", "Si", "Er", "Er", "Si", "Si", "Si", "Si", "Si", "Si", "Er", "Er", "Er", "Er", "Si", "Si", "Si", "Si", "Er", "Er", "Si", "Si"], "cartesian_positions_angstrom": [[0.006, 5.828, -14.454], [-2.136, 7.743, -14.728], [2.15, 7.743, -14.729], [0.007, 12.044, -14.487], [0.007, 3.498, -14.364], [0.007, 9.726, -14.261], [2.105, 4.614, -12.631], [-2.092, 4.614, -12.632], [0.006, 0.63, -12.038], [-1.902, 7.67, -11.722], [1.915, 7.67, -11.723], [0.005, 4.669, -10.051], [0.005, 10.88, -9.98], [2.152, 3.086, -9.675], [-2.142, 3.085, -9.675], [0.003, 6.102, -7.746], [0.003, 12.343, -7.695], [-2.162, 7.679, -7.581], [2.167, 7.679, -7.582], [-2.185, 9.27, -5.463], [-2.185, 3.09, -5.463], [0.0, 10.816, -5.463], [0.0, 4.635, -5.463], [0.0, 0.0, -3.278], [0.0, 6.18, -3.278], [-2.185, 7.725, -3.278], [2.185, 7.725, -3.278], [-2.185, 9.27, -1.092], [-2.185, 3.09, -1.092], [0.0, 10.816, -1.092], [0.0, 4.635, -1.092], [0.0, 0.0, 1.092], [0.0, 6.18, 1.092], [-2.185, 7.725, 1.092], [2.185, 7.725, 1.092], [2.185, 3.09, 3.278], [-2.185, 3.09, 3.278], [0.0, 10.816, 3.278], [0.0, 4.635, 3.278], [0.0, 0.0, 5.463], [0.0, 6.18, 5.463], [-2.185, 7.725, 5.463], [2.185, 7.725, 5.463], [0.005, 4.579, 7.578], [-0.007, 10.759, 7.578], [2.184, 9.226, 7.727], [-2.186, 9.205, 7.736], [4.358, 6.2, 9.652], [0.01, 6.2, 9.651], [2.184, 7.8, 10.017], [-2.186, 7.743, 10.028], [0.287, 4.604, 11.742], [-0.293, 10.784, 11.742], [-2.188, 4.689, 12.567], [-0.002, 1.566, 12.599], [-0.003, 7.746, 12.599], [-2.188, 8.903, 14.275], [2.183, 8.961, 14.339], [-2.187, 6.556, 14.478], [2.182, 6.608, 14.42], [0.058, 4.716, 14.806], [-0.063, 10.896, 14.806], [-0.007, 7.81, 16.26], [0.003, 1.629, 16.26], [-2.188, 3.647, 16.529], [2.182, 3.621, 16.486], [-2.187, 5.953, 16.888], [2.183, 5.959, 16.829], [-0.031, 10.686, 18.386], [0.025, 4.505, 18.386], [2.183, 8.306, 18.368], [-2.187, 8.306, 18.356], [-2.188, 5.826, 19.825], [2.182, 5.871, 19.956], [-2.188, 3.477, 20.42], [2.183, 3.54, 20.364], [0.036, 1.582, 20.275], [-0.04, 7.762, 20.274], [0.022, 10.927, 21.972], [-0.027, 4.747, 21.972], [-2.187, 6.833, 22.01], [2.183, 7.016, 22.095], [-2.188, 9.171, 22.816], [2.183, 9.436, 23.544], [0.005, 1.388, 24.102], [-0.011, 7.569, 24.101], [-2.188, 5.556, 23.95], [2.182, 5.378, 23.852]]}}], "notes_on_the_results": {"notes": ["a negative interface energy may mean that the two crystals gain by reacting, or may come from where a free chemical potential was put in its range. The barrier is that of the arrangements found, and another search could give a different one", "the search could add or remove atoms at the chemical potentials given, as if from a reservoir, and the interface energy includes what that gained; had the two crystals been their only source, with pure elements left over, the same cells would give 0.57 J/m², or less if those elements reacted in turn"]}, "run_times": ["structure search with the learned potential PET-MAD, 5 runs (81 to 143 atoms): 339 to 817 s each on 16 vCPUs (AMD EPYC, Intel Xeon).", "r²SCAN relaxation in our DFT code, 2 runs (81 to 88 atoms): 64 to 88 s each on 16 vCPUs (AMD EPYC).", "r²SCAN single point in our DFT code (81 atoms): 250 s on 16 vCPUs (AMD EPYC).", "r²SCAN single point in our DFT code (88 atoms): 85 s on 16 vCPUs (AMD EPYC)."]}